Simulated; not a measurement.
{"material": "amorphous SiO₂/largely crystalline HfO₂ with an oxide layer of 50% Sm and 50% Ti", "family": "dipole layers between amorphous silica and largely crystalline hafnia", "design": {"dopant": "Ti", "codopant": "Sm", "share": 50}, "added_cations_1e14_per_cm2": {"Sm": 3.63, "Ti": 3.63}, "method": "Learned potentials made this structure. NEP89 quenched the two films, and PET-MAD relaxed them, and then, with every mass set to 25 u, melted the middle of the stack at 5000 K, held it at 3200 K for 4.5 ps, cooled it to 1400 K in 9 ps and then to 100 K, and relaxed it. r²SCAN in our DFT code at 500 eV (PAW, Γ point, dipole correction) then relaxed it for up to 12 steps, towards 0.12 eV/Å. Atoms tagged 0 stayed where the potentials put them, and those tagged 2 moved as one body. The undoped stacks' and crystalline oxides' values were calculated beforehand in our DFT code, with the same PAW files. A threshold shift is the vacuum step of a blank, which is the same stack with a layer of HfO₂, less this stack's. The learned potential is poor for open 4f shells, so it melted Y in place of Sm, and only the DFT relaxation tells the two apart. There Sm is trivalent, with its 4f electrons held in the core, so their levels are left out of the gap.", "check_against_measurements": "This method missed its check: for six elements, differences between mean shifts were 0.32 V off, where 0.25 was allowed and predicting no change gives 0.44. That supports a large change's direction, and not its size. The other quantities are unchecked. No measured shift was compared for Sm. Measured with Ti alone, in other stacks: about +0.25 V for 1 nm of its oxide (Maeng et al., Applied Physics Letters 96, 082905, 2010).", "limits": "There is no silicon channel, gate metal or fixed charge, and the layer was put at the interface by hand. The potentials have no explicit long-range electrostatics. PET-MAD's energies favour large dipoles more than r²SCAN's do, so it probably exaggerates differences between layers. The slab's free faces can set its gap. The melt's height is fixed by an assumed volume for each oxide, which the added thickness mostly repeats.", "note": "This is one small glass. Its step scatters from glass to glass by 0.6 to 1.2 V, depending on the layer, so only the mean of many is a prediction. A state's shares are as our DFT code divides it among the atoms, and another division would give other shares.", "caution": "Some of these results are doubtful; see the notes after them.", "zero_of_the_shifts": "The blank only adds HfO₂ to HfO₂, which should shift nothing, yet its vacuum step lies 0.26 ± 0.05 V from that of the stack with no layer, for an unknown cause. So the zero of these shifts is unsure by about that much, and those from the blank were mostly more negative than the measured ones. This layer's mean shift is negative from the blank and positive from the stack with no layer, so the calculation doesn't show which way it moves a threshold.", "threshold_shift_of_all_cells_V": {"mean": -0.202, "standard_error": 0.065, "cells": 126, "mean_from_the_stack_with_no_layer": 0.062}, "r2SCAN": {"vacuum_step_hafnia_less_silica_eV": -1.449, "slab_gap_eV": 3.302, "highest_filled_state_shares": {"O": 0.94, "Si": 0.0, "Hf": 0.03, "Sm": 0.02, "Ti": 0.0}, "lowest_empty_state_shares": {"O": 0.22, "Si": 0.0, "Hf": 0.07, "Sm": 0.0, "Ti": 0.71}, "threshold_shift_V": -0.412, "largest_force_left_eV_per_angstrom": 0.099, "dopants": {"Sm": {"effective_coordination_number": 5.71, "oxygen_bond_angstrom": 2.348, "share_of_its_oxygens_on_Si": 0.36, "share_of_its_oxygens_on_Hf": 0.64}, "Ti": {"effective_coordination_number": 4.01, "oxygen_bond_angstrom": 1.853, "share_of_its_oxygens_on_Si": 0.2, "share_of_its_oxygens_on_Hf": 0.67}}, "Si_O_Si_bridges": 45, "oxygens_on_one_Si": 7, "O_O_bonds": 0}, "structure_from_the_learned_potentials": {"cell_angstrom": [10.5, 10.5, 29.0], "elements": "O O O O Si O Si O O O O O Si O O Si Si Si O Si Si O O O Si O Si O O Si O O O Si O O O O O Si Si O O Si O O O O O Si Si O O O O O O Si Si O Si O O O Si Si O O Si O O Si O Hf Hf O O O O O O O O O O O O Hf O O Hf Hf O O O Hf Hf O O Hf O Hf Hf O Hf Hf Hf Hf O O Hf O Hf O O O O O O O O O O Hf O O O O Hf Hf Hf Hf O O O O Hf O Hf O O Hf O O O O O O Sm O Ti O O O Ti Sm O Sm O O Sm Ti O O Ti O", "tags": "0100111100100001010001101111000100100000111011001000101111110001101011012121122222111221122212221112111211211122221211112111212221121222222121111111111111111111111111", "positions_angstrom": [[7.958, 3.794, 7.637], [5.849, 8.449, 10.098], [5.118, 6.359, 5.337], [9.864, 5.05, 6.086], [2.966, 9.613, 9.585], [0.862, 2.821, 9.773], [3.493, 4.833, 10.779], [6.709, 10.262, 12.496], [9.252, 0.925, 7.788], [0.346, 1.408, 5.655], [4.649, 3.991, 11.545], [6.62, 9.999, 7.651], [1.799, 3.466, 8.599], [5.679, 4.941, 7.426], [5.818, 0.955, 5.478], [9.861, 7.843, 12.218], [1.825, 1.175, 6.333], [4.73, 7.787, 11.194], [1.164, 7.209, 6.544], [4.845, 2.131, 6.029], [5.746, 4.946, 5.793], [6.404, 3.472, 9.683], [2.716, 3.695, 18.683], [1.703, 10.051, 6.338], [1.06, 1.36, 10.495], [4.575, 8.421, 12.828], [7.526, 6.228, 11.521], [7.287, 4.66, 11.761], [5.318, 7.782, 7.666], [0.31, 5.913, 7.118], [3.46, 8.271, 5.992], [4.093, 6.33, 10.683], [8.858, 8.914, 8.817], [5.643, 9.071, 8.6], [3.317, 8.655, 10.812], [2.117, 8.838, 8.417], [7.311, 4.863, 5.328], [4.976, 3.59, 5.277], [1.847, 2.175, 7.621], [2.095, 8.552, 6.819], [9.276, 7.435, 9.401], [8.881, 9.153, 12.133], [7.989, 0.438, 10.291], [9.296, 1.217, 6.159], [8.664, 6.745, 12.598], [3.139, 4.061, 9.357], [4.357, 10.012, 8.918], [9.771, 6.56, 8.143], [8.012, 6.607, 10.024], [6.4, 3.652, 8.11], [5.002, 7.804, 6.066], [8.697, 2.614, 5.583], [10.324, 7.562, 10.67], [8.28, 0.032, 5.609], [10.418, 0.297, 10.052], [6.371, 2.237, 12.055], [0.017, 2.246, 18.191], [9.095, 0.021, 9.143], [5.897, 1.095, 13.055], [0.433, 7.946, 13.384], [6.719, 10.214, 6.014], [3.318, 1.574, 5.755], [5.481, 2.404, 7.539], [8.826, 1.143, 12.95], [8.234, 0.137, 11.888], [8.514, 4.124, 6.14], [2.381, 0.54, 10.073], [6.064, 8.851, 5.389], [6.172, 3.606, 11.258], [6.204, 7.02, 12.009], [1.253, 4.799, 7.85], [3.991, 9.699, 13.652], [6.244, 2.364, 21.9], [8.712, 9.396, 19.607], [7.708, 2.362, 23.292], [2.866, 7.538, 15.447], [7.7, 3.651, 19.071], [0.99, 5.865, 21.903], [0.991, 9.369, 21.899], [0.993, 2.368, 21.909], [8.966, 9.378, 21.702], [3.755, 7.618, 23.658], [7.739, 0.602, 19.579], [5.089, 2.473, 17.811], [7.914, 7.713, 18.719], [6.561, 4.11, 23.722], [3.718, 9.379, 21.703], [0.916, 0.339, 18.23], [8.471, 9.117, 15.316], [3.753, 4.116, 23.669], [5.131, 7.613, 22.193], [7.713, 5.861, 23.291], [4.551, 7.622, 19.864], [1.316, 7.617, 23.712], [8.969, 2.365, 21.71], [5.125, 0.615, 22.192], [8.41, 5.614, 19.301], [9.228, 6.053, 15.361], [0.337, 1.653, 15.031], [10.375, 0.618, 22.194], [4.987, 0.609, 20.124], [1.256, 8.489, 15.175], [3.828, 9.562, 19.494], [6.566, 7.612, 23.718], [3.782, 5.757, 19.448], [5.346, 0.787, 16.455], [7.713, 9.366, 23.288], [4.075, 2.35, 19.523], [10.31, 0.515, 20.109], [10.066, 4.092, 20.068], [2.463, 5.865, 23.288], [6.24, 9.364, 21.903], [2.462, 2.366, 23.297], [9.0, 4.116, 23.666], [0.242, 7.711, 16.736], [1.309, 0.615, 23.721], [10.185, 7.762, 20.059], [1.442, 10.273, 16.32], [2.673, 0.856, 19.128], [1.978, 8.899, 18.783], [9.0, 0.614, 23.667], [9.823, 9.628, 18.02], [4.898, 4.174, 20.097], [6.95, 3.592, 16.987], [6.558, 0.615, 23.718], [5.566, 3.998, 15.711], [3.751, 0.618, 23.665], [1.312, 4.119, 23.723], [10.378, 7.618, 22.19], [8.945, 2.149, 19.627], [8.425, 7.408, 16.576], [10.377, 4.114, 22.198], [7.476, 5.55, 17.509], [8.968, 5.867, 21.706], [9.005, 7.619, 23.659], [3.72, 5.862, 21.706], [2.462, 9.369, 23.287], [3.718, 2.37, 21.711], [5.125, 4.111, 22.197], [7.213, 1.441, 16.89], [6.242, 5.86, 21.906], [0.805, 4.23, 18.408], [4.224, 5.787, 17.549], [6.596, 7.341, 15.667], [1.809, 6.096, 19.063], [3.462, 1.539, 16.067], [2.407, 9.949, 13.976], [1.144, 1.776, 12.061], [3.575, 3.828, 16.304], [1.043, 4.358, 16.418], [0.709, 7.526, 18.55], [0.028, 4.232, 13.573], [4.925, 9.585, 15.016], [9.962, 5.841, 18.168], [1.459, 3.431, 12.84], [8.666, 1.054, 15.142], [4.347, 0.643, 12.949], [4.681, 7.707, 16.559], [4.826, 9.689, 17.71], [2.196, 4.687, 11.744], [6.934, 8.346, 13.795], [1.993, 1.156, 14.913], [2.533, 2.994, 14.234], [6.33, 1.289, 14.587], [10.013, 4.467, 15.293], [8.648, 3.348, 15.823]]}, "structure_after_r2SCAN": {"cell_angstrom": [10.5, 10.5, 29.0], "elements": "O O O O Si O Si O O O O O Si O O Si Si Si O Si Si O O O Si O Si O O Si O O O Si O O O O O Si Si O O Si O O O O O Si Si O O O O O O Si Si O Si O O O Si Si O O Si O O Si O Hf Hf O O O O O O O O O O O O Hf O O Hf Hf O O O Hf Hf O O Hf O Hf Hf O Hf Hf Hf Hf O O Hf O Hf O O O O O O O O O O Hf O O O O Hf Hf Hf Hf O O O O Hf O Hf O O Hf O O O O O O Sm O Ti O O O Ti Sm O Sm O O Sm Ti O O Ti O", "tags": "0100111100100001010001101111000100100000111011001000101111110001101011012121122222111221122212221112111211211122221211112111212221121222222121111111111111111111111111", "positions_angstrom": [[7.958, 3.794, 7.637], [5.853, 8.469, 10.093], [5.118, 6.359, 5.337], [9.864, 5.05, 6.086], [2.966, 9.609, 9.568], [0.934, 2.823, 9.875], [3.484, 4.894, 10.632], [6.615, 10.241, 12.316], [9.252, 0.925, 7.788], [0.346, 1.408, 5.655], [4.602, 4.118, 11.516], [6.62, 9.999, 7.651], [1.799, 3.466, 8.599], [5.679, 4.941, 7.426], [5.818, 0.955, 5.478], [9.747, 7.807, 12.118], [1.825, 1.175, 6.333], [4.687, 7.738, 11.093], [1.164, 7.209, 6.544], [4.845, 2.131, 6.029], [5.746, 4.946, 5.793], [6.352, 3.486, 9.674], [2.228, 3.582, 18.434], [1.703, 10.051, 6.338], [1.074, 1.294, 10.518], [4.491, 8.31, 12.739], [7.439, 6.148, 11.408], [7.289, 4.583, 11.732], [5.318, 7.782, 7.666], [0.31, 5.913, 7.118], [3.46, 8.271, 5.992], [4.062, 6.366, 10.381], [8.858, 8.914, 8.817], [5.643, 9.071, 8.6], [3.274, 8.639, 10.781], [2.117, 8.838, 8.417], [7.311, 4.863, 5.328], [4.976, 3.59, 5.277], [1.847, 2.175, 7.621], [2.095, 8.552, 6.819], [9.216, 7.414, 9.365], [8.83, 9.148, 11.99], [7.975, 0.488, 10.219], [9.296, 1.217, 6.159], [8.523, 6.751, 12.479], [3.184, 4.01, 9.272], [4.357, 10.012, 8.918], [9.771, 6.56, 8.143], [7.936, 6.561, 9.923], [6.4, 3.652, 8.11], [5.002, 7.804, 6.066], [8.697, 2.614, 5.583], [10.269, 7.491, 10.611], [8.28, 0.032, 5.609], [10.429, 0.276, 10.022], [6.203, 2.214, 11.996], [-0.496, 2.107, 17.819], [9.092, 0.016, 9.126], [5.757, 1.01, 12.926], [0.322, 7.836, 13.263], [6.719, 10.214, 6.014], [3.318, 1.574, 5.755], [5.481, 2.404, 7.539], [8.747, 1.096, 12.893], [8.157, 0.122, 11.808], [8.514, 4.124, 6.14], [2.403, 0.542, 10.054], [6.064, 8.851, 5.389], [6.095, 3.606, 11.244], [6.058, 6.848, 11.854], [1.253, 4.799, 7.85], [3.823, 9.598, 13.516], [5.771, 2.238, 21.587], [8.258, 9.227, 19.323], [7.235, 2.235, 22.979], [2.677, 7.581, 15.385], [7.222, 3.545, 18.826], [0.518, 5.738, 21.59], [0.518, 9.242, 21.586], [0.52, 2.241, 21.596], [8.493, 9.251, 21.389], [3.282, 7.492, 23.346], [7.266, 0.419, 19.347], [4.623, 2.379, 17.483], [7.422, 7.549, 18.525], [6.088, 3.983, 23.409], [3.245, 9.252, 21.39], [0.459, 0.218, 17.914], [8.39, 8.956, 15.128], [3.28, 3.99, 23.356], [4.658, 7.486, 21.88], [7.24, 5.735, 22.978], [4.077, 7.505, 19.482], [0.843, 7.49, 23.399], [8.496, 2.239, 21.397], [4.652, 0.488, 21.879], [7.977, 5.478, 19.061], [8.96, 5.895, 15.081], [0.206, 1.96, 14.75], [9.902, 0.491, 21.881], [4.511, 0.52, 19.837], [1.056, 8.481, 15.006], [3.381, 9.48, 19.19], [6.093, 7.486, 23.405], [3.321, 5.601, 19.168], [5.046, 0.727, 16.217], [7.24, 9.239, 22.976], [3.619, 2.242, 19.201], [9.845, 0.4, 19.777], [9.602, 3.975, 19.736], [1.99, 5.738, 22.976], [5.767, 9.237, 21.59], [1.989, 2.239, 22.984], [8.528, 3.99, 23.353], [0.02, 7.542, 16.472], [0.836, 0.488, 23.408], [9.757, 7.645, 19.783], [0.795, 10.318, 15.944], [2.224, 0.762, 18.751], [1.546, 8.832, 18.478], [8.527, 0.487, 23.354], [9.387, 9.392, 17.726], [4.448, 4.036, 19.805], [6.649, 3.523, 16.658], [6.085, 0.488, 23.405], [5.291, 3.882, 15.36], [3.278, 0.491, 23.352], [0.839, 3.992, 23.41], [9.905, 7.491, 21.877], [8.419, 1.99, 19.278], [8.275, 7.244, 16.379], [9.904, 3.987, 21.885], [7.124, 5.422, 17.231], [8.495, 5.741, 21.393], [8.532, 7.492, 23.346], [3.247, 5.736, 21.393], [1.989, 9.242, 22.974], [3.245, 2.243, 21.398], [4.652, 3.984, 21.884], [6.93, 1.394, 16.797], [5.769, 5.734, 21.594], [0.341, 4.122, 18.08], [3.886, 5.581, 17.324], [6.442, 7.261, 15.515], [1.372, 5.965, 18.777], [3.166, 1.41, 15.548], [2.234, 9.846, 13.766], [1.136, 1.65, 12.11], [3.226, 3.768, 15.966], [0.659, 4.34, 16.13], [0.329, 7.418, 18.288], [-0.182, 4.295, 13.144], [4.745, 9.514, 14.877], [9.515, 5.797, 17.884], [1.274, 3.568, 12.456], [8.62, 0.897, 15.14], [4.217, 0.527, 12.782], [4.548, 7.585, 16.529], [4.473, 9.691, 17.506], [2.124, 4.873, 11.512], [6.797, 8.262, 13.626], [1.738, 1.283, 14.316], [2.347, 3.15, 13.838], [6.189, 1.151, 14.46], [9.733, 4.318, 14.907], [8.341, 3.274, 15.518]]}, "notes_on_the_results": {"known_limit": "Where our DFT code holds a lanthanide's 4f shell in the core, it uses pslibrary's PAW files with an added f projector. That projector was set by agreement with VASP, so a repeat in VASP isn't wholly independent. "}, "run_times": ["melt and quench of 2 cells with the learned potential PET-MAD, 64 runs (166 atoms): 2,433 to 7,972 s each on 4 vCPUs (AMD EPYC, Intel Xeon).", "r²SCAN relaxation in our DFT code, 128 runs (166 atoms): 126 to 1,040 s each on 16 vCPUs (AMD EPYC, Intel Xeon).", "HSE06 single point in our DFT code, 4 runs (166 atoms): 474 to 921 s each on 16 vCPUs (AMD EPYC)."]}